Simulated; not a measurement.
{"formula": "Cs2HgTl2Te2", "space_group": "C2/m", "property": "spin–orbit splittings at the band edges", "method": {"name": "r²SCAN with spin–orbit coupling", "program": "dft", "known_error": "In our tests on 11 semiconductors with no atom heavier than tellurium, r²SCAN's split-off energies were typically 5% under the measured ones (in Carrier and Wei, arXiv:cond-mat/0403409), while its gaps are usually too narrow, and its spin splittings have had only one test against measurement (Sakano et al., arXiv:1205.3005)."}, "notes": ["The bands, and so the gap, were made self-consistent with spin–orbit coupling, with no atom moved.", "The crystal has an inversion, which with time reversal keeps every level twofold, so no band's spins are split.", "Coordinates of k are in the reciprocal axes of the conventional cell.", "The remaining notes are on the crystal's structure and ground state.", "Without spin–orbit coupling, a narrow gap in r²SCAN+rVV10 of a compound of Sb, Te, Hg or Tl can be too wide as well as too narrow."], "structure": {"cell": {"a": 16.149, "b": 4.673, "c": 8.637, "beta": 115.36}, "sites": [["Cs", "4i", 0.4185, 0, 0.6276], ["Hg", "2a", 0, 0, 0], ["Tl", "4i", 0.2196, 0, 0.1628], ["Te", "4i", 0.136, 0, 0.7602]], "relaxed_in": "r²SCAN+rVV10", "starting_structure": "a calculated one from the Alexandria database"}, "values": {"r²SCAN_gap_without_the_coupling_eV": 0.75, "r²SCAN_gap_with_the_coupling_eV": 0.69, "valence_top_at": "near k = (0.02, 0.1, 0.48)", "conduction_bottom_at": "zone-boundary point k = (0.5, 0.5, −0.5)", "valence_spin_splitting_meV": 0, "valence_spin_splitting_coefficient_α_eV_Å": 0, "conduction_spin_splitting_meV": 0, "conduction_spin_splitting_coefficient_α_eV_Å": 0}, "ground_state": {"method": "r²SCAN+rVV10", "program": "dft", "energy_above_hull_meV_per_atom": 100, "magnetic_order": "none"}, "notes_on_the_results": {"notes": ["Without the coupling, neither edge is a threefold level that lies clear of the other bands, so no split-off energy is given."]}, "run_times": {"this_property": ["r²SCAN single point, 2 runs (7 atoms): 8 s (36 k-points) and 18 s (144 k-points) on 4 vCPUs (Intel Xeon).", "r²SCAN single point with band energies (7 atoms, 96 k-points, bands at 143 k-points): 17 s on 16 vCPUs (Intel Xeon).", "r²SCAN single point with band energies, 2 runs (7 atoms, 96 k-points): 14 s (bands at 11 k-points) and 25 s (bands at 56 k-points) on 4 vCPUs (Intel Xeon).", "r²SCAN+SOC single point with band energies (7 atoms, 60 k-points, with a search for the band edges over many further k-points): 25 s on 16 vCPUs (Intel Xeon).", "Together these used 16 vCPU-minutes."]}}